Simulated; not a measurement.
{"formula": "Fe7Ir", "space_group": "P4/mmm", "property": "pair of antisites", "of": {"defect": "Fe and Ir on each other's sites", "charge": 0}, "method": {"name": "r²SCAN supercell, relaxed in a fixed cell", "program": "dft", "known_error": "It wasn't checked against measurement; in our tests larger cells changed it by up to 0.52 eV, and may change it by more where the two atoms aren't neighbours or leave their sites."}, "notes": ["Two nearby atoms of unlike elements, from among Fe and Ir, were exchanged in a ferromagnetic supercell of 64 atoms that repeats every 10.1 Å, and all atoms were relaxed in the fixed cell.", "An element's sites are numbered in the order in which the structure lists them.", "The values leave out spin–orbit coupling.", "The remaining notes are on the crystal's structure and ground state.", "The magnetic orders were compared without spin–orbit coupling, which is strong on Ir, and can change which is lowest.", "r²SCAN can give a metal moments that are too large, or that the real one lacks, and can choose the wrong order."], "caution": "Some of these results are doubtful; see the notes after them.", "values": {"energy_to_exchange_two_nearby_atoms_eV": -0.01}, "structure": {"cell": {"a": 4.107, "c": 5.793}, "sites": [["Fe", "1a", 0, 0, 0], ["Fe", "1b", 0, 0, 0.5], ["Fe", "1c", 0.5, 0.5, 0], ["Fe", "4i", 0, 0.5, 0.2444], ["Ir", "1d", 0.5, 0.5, 0.5]], "relaxed_in": "r²SCAN", "starting_structure": "a calculated one from the Open Quantum Materials Database"}, "ground_state": {"method": "r²SCAN", "program": "dft", "energy_above_hull_meV_per_atom": 0, "magnetic_order": "ferromagnetic"}, "notes_on_the_results": {"notes": ["Those differ slightly, which adds to the error of any difference between the runs, and can by itself fail a check.", "The cheapest pair is Fe3–Ir (2.90 Å), whose exchange takes −0.01 eV. Since that is below zero, the crystal is lower with some atoms exchanged than in this order.", "The mean distance to the atoms that were nearest to each site goes from 2.49 to 2.52 Å with Ir on Fe3's site (8 Fe) and from 2.53 to 2.50 Å with Fe on Ir's site (8 Fe).", "The exchanged atoms' moments: Ir +0.7 μB, against +0.7 on its own site; Fe +2.8 μB, against +2.8 on its own site. Each is counted in a sphere whose size follows the atom's shortest bond, so part of a change can come from that. It changes the crystal's net moment by +0.23 μB.", "A learned potential (PET-OMat) gave DFT its first guesses, and found no other low minimum by pushing the atoms around this pair, leaving aside any in which it goes back. Also relaxed: Fe1–Ir (4.10 Å), 0.08 eV higher; Fe2–Ir (2.90 Å), 0.10 eV higher; Fe4–Ir (2.53 Å), 0.23 eV higher. Part of that comparison is only on the relaxation's coarser k-points."]}, "run_times": {"this_property": ["The learned potential PET-OMat, relaxations of a supercell with an antisite pair (64 atoms, 4 defect positions): 17 s on 16 vCPUs (AMD EPYC).", "r²SCAN relaxation in a fixed cell, 5 runs (64 atoms, 3×3×3 k-mesh, spin-polarised, 4 steps): 86 s to 3.4 min each on 16 vCPUs (Intel Xeon), summing to 12 min.", "r²SCAN single point, 10 runs (spin-polarised): from 24 s (8 atoms, 1,536 k-points) to 11 min (64 atoms, 192 k-points) on 16 vCPUs (Intel Xeon), summing to 48 min.", "r²SCAN single point (8 atoms, 216 k-points, spin-polarised): 14 s on 4 vCPUs (Intel Xeon).", "r²SCAN single point, 2 runs (64 atoms, 3×3×3 k-mesh, spin-polarised): 7.2 to 12 min each on 16 vCPUs (Intel Xeon).", "Together these used 21 vCPU-hours.", "Its runs, timed or not, include those on the perfect crystal."]}}